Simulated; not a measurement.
{"formula": "VBO4", "space_group": "I-4", "property": "infrared spectrum", "method": {"name": "r²SCAN, from the harmonic vibrations at Γ and the Born charges", "program": "dft", "known_error": "In our tests of r²SCAN on 200 measured infrared and Raman lines of 41 crystals, half of the frequencies were within 1.6% and nine in ten within 7%, soft ones worst, but no intensity was compared with a measurement."}, "notes": ["By symmetry, the optical modes are 3A, seen in Raman spectra alone; and 4B + 4E, seen in both Raman and infrared spectra.", "Only a few kinds of bond are examined in naming a mode's motion, so it may also stretch others.", "The lines are at their harmonic, transverse frequencies. Stability away from Γ wasn't calculated. Intensities are areas, averaged over directions and for a mole of the formula as it's written. A relative one has the largest as 100, and is null where symmetry forbids the line. Brackets give the direction of the field that is absorbed. Only the main shares of the kinetic energy are given.", "The remaining notes are on the crystal's structure and ground state.", "In our tests on thirteen oxides of pentavalent V, the gap in r²SCAN was from 13% narrower than the measured one to 30% wider, and more often wider."], "caution": "The crystal's structure or ground state is in some doubt; see the notes after the results.", "values": {"infrared_active_lines": 8, "strongest_line_cm-1": 794, "its_intensity_km_per_mol": 5526, "total_intensity_km_per_mol": 10618, "highest_polar_longitudinal_frequency_cm-1": 1129, "lines": [{"frequency_cm-1": 117, "symmetry": "E (⊥ c)", "relative_intensity": 0, "raman_active": true, "kinetic_energy": "O 98%", "motion": "turns BO₄ groups"}, {"frequency_cm-1": 337, "symmetry": "A", "relative_intensity": null, "raman_active": true, "kinetic_energy": "O 100%", "motion": "turns BO₄ groups"}, {"frequency_cm-1": 393, "symmetry": "A", "relative_intensity": null, "raman_active": true, "kinetic_energy": "O 100%", "motion": "bends BO₄ groups"}, {"frequency_cm-1": 407, "symmetry": "B (∥ c)", "relative_intensity": 0, "raman_active": true, "kinetic_energy": "O 82%", "motion": "bends BO₄ groups"}, {"frequency_cm-1": 453, "symmetry": "E (⊥ c)", "relative_intensity": 8, "raman_active": true, "kinetic_energy": "O 61%, V 31%"}, {"frequency_cm-1": 461, "symmetry": "B (∥ c)", "relative_intensity": 9, "raman_active": true, "kinetic_energy": "O 76%, V 19%", "motion": "bends BO₄ groups"}, {"frequency_cm-1": 794, "symmetry": "E (⊥ c)", "relative_intensity": 100, "raman_active": true, "kinetic_energy": "B 69%, O 30%", "motion": "stretches B–O antisymmetrically"}, {"frequency_cm-1": 796, "symmetry": "B (∥ c)", "relative_intensity": 42, "raman_active": true, "kinetic_energy": "B 76%, O 23%", "motion": "stretches B–O antisymmetrically"}, {"frequency_cm-1": 855, "symmetry": "E (⊥ c)", "relative_intensity": 17, "raman_active": true, "kinetic_energy": "O 60%, V 25%", "motion": "stretches V–O"}, {"frequency_cm-1": 861, "symmetry": "B (∥ c)", "relative_intensity": 15, "raman_active": true, "kinetic_energy": "O 68%, V 25%", "motion": "stretches V–O"}, {"frequency_cm-1": 1068, "symmetry": "A", "relative_intensity": null, "raman_active": true, "kinetic_energy": "O 100%", "motion": "stretches B–O symmetrically"}]}, "structure": {"cell": {"a": 4.823, "c": 7.226}, "sites": [["V", "2a", 0, 0, 0], ["B", "2c", 0, 0.5, 0.25], ["O", "8g", 0.0997, 0.2727, 0.1342]], "relaxed_in": "r²SCAN", "starting_structure": "a calculated one from the Materials Project"}, "ground_state": {"method": "r²SCAN", "program": "dft", "energy_above_hull_meV_per_atom": 17, "magnetic_order": "none"}, "notes_on_the_results": {"notes": ["The Born charges, as means over directions and each element's atoms, are 4.09 for V, 4.01 for B and −2.02 for O. A line's dipole needn't follow from the mean Born charges, since their principal values run from −4.37 to −0.79 for O.", "The remaining notes are on the crystal's structure and ground state.", "Learned potentials relaxed some other structures of this formula and put them higher, and DFT didn't calculate them, so one may still be lower."]}, "run_times": {"this_property": ["r²SCAN DFPT Γ-point phonons, permittivity and Born charges with their ground state (6 atoms, 5×5×5 k-mesh, further k-points of its own for the field's response): 10 s on 16 vCPUs (Intel Xeon)."]}}